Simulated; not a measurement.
{"formula": "ZrVFe", "space_group": "Imma", "property": "optical response and colour of a metal", "method": {"name": "r²SCAN", "program": "dft", "known_error": "In our tests on 21 metals, its reflectance near 633 nm missed the measured one by 4 percentage points in the median, but by 19 to 28 in copper, TiN and AuAl₂, and in an earlier test by 38 in VN."}, "notes": ["The spectrum is that of independent particles, without local fields or spin–orbit coupling. The free electrons' damping isn't calculated, but taken as 0.1 eV. The transitions between bands are smeared by 0.1 eV, and their lifetimes, which would smooth peaks and dips, are left out.", "A reflectance is a flat surface's at normal incidence, and the colour is that of its mirror reflection in daylight. They and ε are means over polarisations. The film is free-standing and has that mean ε, and the sunlight is AM1.5G. The sphere is far smaller than the wavelength, and a value for a range is a mean over photon energy.", "These are the figures of the magnetic order that is given, and can change much with that order. The plasma energy and colour can be far off if the moments are false.", "The lowest plasmon is taken as the first energy at which ε₁ rises through zero with an ε₂ under 2, or under 5 if that zero is sharp. The strongest peak of energy loss can lie far higher. Over 8 eV ε₁ often grazes zero, so the plasmon can be many eV wide, and another zero could have counted. Its energy hasn't been tested against measurement.", "The remaining notes are on the crystal's structure and ground state.", "r²SCAN can give a metal moments that are too large, or that the real one lacks, and can choose the wrong order."], "caution": "The crystal's structure or ground state is in some doubt; see the notes after the results.", "values": {"unscreened_plasma_energy_of_free_electrons_eV": 3.81, "least_unscreened_plasma_energy_over_polarisations_eV": 3.67, "polarisation_of_plasmon_and_onset": "none, as they are those of the mean ε", "lowest_plasmon_eV": 9.33, "interband_onset_eV": null, "reflectance_percent": {"450 nm": 54, "550 nm": 60, "633 nm": 62, "650 nm": 63}, "permittivity_at_633_nm": {"ε1": -2.6, "ε2": 32}, "interband_ε2": {"0.5 eV": 44, "0.75 eV": 42, "1 eV": 35, "1.25 eV": 34, "1.5 eV": 37, "2 eV": 30, "3 eV": 19, "5 eV": 10}, "plasmonic_quality_−ε1/ε2_at_633_nm": 0.08, "colour_CIELAB": {"L*": 82, "a*": 0, "b*": 5, "C*": 5}, "sunlight_absorbed_by_an_opaque_piece_percent": 40, "daylight_through_a_10_nm_film_percent": 17, "width_of_hyperbolic_range_eV": 0.0, "absorption_of_a_small_sphere_in_water_um2_per_um3": {"400 to 700 nm": 12, "700 to 1350 nm": 3.4}, "mean_interband_ε2_from_800_to_2500_nm": 38}, "structure": {"cell": {"a": 5.201, "b": 5.107, "c": 7.137}, "sites": [["Zr", "4e", 0, 0.25, 0.6272], ["V", "4c", 0.25, 0.25, 0.25], ["Fe", "4a", 0, 0, 0]], "relaxed_in": "r²SCAN", "starting_structure": "a calculated one from the Alexandria database"}, "ground_state": {"method": "r²SCAN", "program": "dft", "energy_above_hull_meV_per_atom": 0, "magnetic_order": "ferrimagnetic", "kind_of_order_is_decided_in_this_method": false}, "notes_on_the_results": {"notes": ["The free electrons' plasma energy is 3.81 eV (3.8 along a, 4.0 along b and 3.7 along c). The mean ε₁ first rises through zero at 0.60 eV, but with an ε₂ of 51 that is too damped to count as a plasmon. The lowest zero that is sharp, or has little loss, is the plasmon at 9.33 eV.", "Up to 8 eV, the mean ε₂ of the transitions between bands has a local peak of 39 at 1.6 eV. It is already over 1 at 0.3 eV, the lowest energy that is looked at, so no onset is given. A clear window, in which it stays under 1 just above the plasmon, is looked for only where the plasmon lies under 5 eV.", "The absorption of a small sphere of it in water has no strong, clear peak between 0.5 and 5 eV, but rises to 52 μm² per μm³ by 5 eV. The sphere's plasmon needs ε₁ near −3.5 and a small ε₂.", "From 0.56 eV to 0.95 eV, ε₁ is negative for one polarisation and positive for another, and that is the widest of several such stretches. But to count as hyperbolic it has to be larger in size than ε₂ in both, and no such range is 0.05 eV wide. Within that stretch it comes nearest at 0.72 eV, where ε is 11 + 42i along a, −8.3 + 58i along b and 11 + 39i along c.", "The remaining notes are on the crystal's structure and ground state.", "The magnetic order is undecided, since the lowest states are too close to rank with confidence."]}, "run_times": {"this_property": ["r²SCAN single point with independent-particle optics (6 atoms, 10×10×10 k-mesh, 60 empty bands, spin-polarised): 19 min on 4 vCPUs (AMD EPYC)."]}}